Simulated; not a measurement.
{"formula": "Rb3Ru2Cl9", "space_group": "P6_3/mmc", "property": "lattice thermal conductivity", "of": {"temperature_K": 300}, "method": {"name": "the phonons' Boltzmann equation with three-phonon, four-phonon and isotope scattering, and wave-like tunnelling between branches, on forces from r²SCAN+rVV10", "program": "The DFT code, phono3py 4.13 and FourPhonon 1.3, with our own scripts for the force constants", "known_error": "In our test of r²SCAN near 300 K on 7 crystals with such strongly damped phonons, it was typically a factor of 1.4 from the measured value, and mostly too low."}, "notes": ["The crystal is taken as perfectly ordered, and any mixing of its elements on one kind of site, as in a solid solution, would usually lower the conductivity, and greatly if their masses differ widely.", "The conductivity is a mean over directions, for the perfect lattice as it is at 0 K, whether or not that survives to this temperature.", "The force constants were fitted to the forces in 46 randomly displaced supercells, with Born charges found by perturbation theory with r²SCAN.", "The strongest bonds set the cubic forces' share, which says little of a loosely held atom.", "The carriers' medians are weighted by the heat that each mode carries, and that of the free path needn't be the product of the other two. These medians follow whichever modes still carry the heat, so more scattering can raise them.", "Branches are counted from the lowest at each wavevector.", "The phonons' mesh has 243 wavevectors, and a listed mode's share of the heat is that of all its equivalent wavevectors together. The modes nearest Γ also stand for the longer waves that the mesh misses, so their shares, and those of the lowest frequencies, depend on the mesh. The four-phonon rates are sampled at random, so the lifetime and share of a mode that is scattered mostly that way can be far off.", "Tunnelling between branches is in the conductivity, and is left out of the shares of the heat and of the medians.", "An element's sites are numbered in the order in which the structure lists them.", "Wavevectors q are in the reciprocal axes of the conventional cell."], "caution": "Some of these results are doubtful; see the notes after them.", "values": {"conductivity_W_per_m_K": 0.65, "conductivity_by_axis_W_per_m_K": {"a": 0.63, "b": 0.63, "c": 0.67}, "isotopically_pure_conductivity_W_per_m_K": 0.66, "conductivity_in_100_nm_grains_W_per_m_K": 0.57, "conductivity_by_axis_within_one_100_nm_grain_W_per_m_K": {"a": 0.55, "b": 0.55, "c": 0.6}, "frequency_below_which_heat_is_carried_in_100_nm_grains_cm-1": {"50%": 32, "90%": 73}, "percent_of_heat_by_the_lowest_three_branches_in_100_nm_grains": 51, "lattice_thermal_diffusivity_mm2_per_s": 0.42, "isochoric_heat_capacity_MJ_per_m3_K": 1.52, "heat_carriers": {"median_free_path_nm": 11, "median_speed_km_per_s": 1.6, "median_lifetime_ps": 6.3, "percent_of_heat_capacity_that_carries_half_the_heat": 0.89}, "frequency_below_which_heat_is_carried_cm-1": {"50%": 28, "90%": 65}, "percent_of_heat_by_frequency_cm-1": {"0 to 50": 84, "50 to 100": 9, "100 to 150": 1, "150 to 200": 1, "200 to 250": 0, "250 to 300": 1, "over 300": 5}, "percent_of_heat_by_branch": {"1": 18, "2": 22, "3": 15, "4": 7, "5": 15, "6": 4, "7 to 84": 19}, "modes_that_carry_the_most_heat": [{"branch": 3, "at": "q = (1/9, 0, 0)", "equivalent_wavevectors": 6, "frequency_cm-1": 20, "speed_km_per_s": 3.1, "lifetime_ps": 18, "percent_of_heat": 8.3}, {"branch": 2, "at": "q = (1/9, 0, 1/3)", "equivalent_wavevectors": 12, "frequency_cm-1": 18, "speed_km_per_s": 1.9, "lifetime_ps": 15, "percent_of_heat": 5.0}, {"branch": 5, "at": "q = (1/9, 0, 1/3)", "equivalent_wavevectors": 12, "frequency_cm-1": 26, "speed_km_per_s": 2.6, "lifetime_ps": 8.2, "percent_of_heat": 4.9}, {"branch": 1, "at": "q = (1/9, 0, 1/3)", "equivalent_wavevectors": 12, "frequency_cm-1": 15, "speed_km_per_s": 1.6, "lifetime_ps": 14, "percent_of_heat": 3.6}, {"branch": 2, "at": "q = (1/9, 0, 0)", "equivalent_wavevectors": 6, "frequency_cm-1": 11, "speed_km_per_s": 1.8, "lifetime_ps": 22, "percent_of_heat": 3.1}, {"branch": 1, "at": "q = (1/9, 0, 0)", "equivalent_wavevectors": 6, "frequency_cm-1": 9, "speed_km_per_s": 1.5, "lifetime_ps": 30, "percent_of_heat": 3.1}, {"branch": 5, "at": "q = (1/9, 1/9, 1/3)", "equivalent_wavevectors": 12, "frequency_cm-1": 36, "speed_km_per_s": 2.5, "lifetime_ps": 5.9, "percent_of_heat": 2.6}, {"branch": 2, "at": "q = (1/9, 1/9, 1/3)", "equivalent_wavevectors": 12, "frequency_cm-1": 22, "speed_km_per_s": 1.8, "lifetime_ps": 10, "percent_of_heat": 2.3}], "heat_capacity_weighted_anharmonic_linewidth_percent_of_frequency": 4.3, "cubic_forces_at_classical_thermal_displacements_percent_of_harmonic": 20, "four_phonon_percent_of_heat_carrying_phonons_scattering": 17, "tunnelling_percent_of_conductivity": 21}, "structure": {"cell": {"a": 6.962, "c": 16.932}, "sites": [["Rb", "2b", 0, 0, 0.25], ["Rb", "4f", "1/3", "2/3", 0.0719], ["Ru", "4f", "1/3", "2/3", 0.6724], ["Cl", "6h", 0.5007, 0.0014, 0.25], ["Cl", "12k", 0.1751, 0.3502, 0.5925]], "relaxed_in": "r²SCAN+rVV10", "starting_structure": "a calculated one from the Alexandria database"}, "ground_state": {"method": "r²SCAN+rVV10", "program": "dft", "energy_above_hull_meV_per_atom": 0, "magnetic_order": "none"}, "notes_on_the_results": {"notes": ["The conductivity would be 20% higher without four-phonon scattering, and unchanged in the relaxation-time approximation.", "Our own correction for the longest sound waves, which phono3py's mesh samples poorly, gives 11% of the conductivity.", "The grains' walls are taken to scatter every phonon. The conductivity in grains includes 0.13 W/(m K) of tunnelling, which was calculated again with the walls' scattering added to the modes' widths. The values by axis within one grain include tunnelling.", "Tunnelling isn't calculated again for the mean values without four-phonon scattering and with one isotope of each element, but is held at 0.13 W/(m K).", "By the fitted force constants, the lowest optical mode at Γ is 28 cm⁻¹, moving the atoms mostly perpendicular to c, with 45% of its kinetic energy on Cl (24% on Cl2 and 20% on Cl1), 32% on Ru and 24% on Rb (16% on Rb1); and the lowest mode of the waves that double the cell, at A, is 15 cm⁻¹, moving the atoms mostly perpendicular to c, with 42% of its kinetic energy on Cl (28% on Cl2 and 14% on Cl1), 33% on Rb (23% on Rb2 and 11% on Rb1) and 25% on Ru. Under 40 cm⁻¹ the fit can be off by tens of cm⁻¹, and can hide a weak instability. A mode can be low because its atoms are heavy, so these shares needn't show which atom is held most loosely.", "At 300 K its phonons are strongly damped. Heat then also shifts their frequencies, which is left out, and can change the value by a third or more.", "A separate calculation of its harmonic spectrum, by frozen waves, found no imaginary mode at its own wavevectors.", "The remaining notes are on the crystal's structure and ground state.", "At its size, the gap in r²SCAN+rVV10 is typically 20 to 40% too narrow, by our tests, and can be under half the real one."]}, "run_times": {"this_property": ["Drawing of randomly displaced supercells: 3 s on 4 vCPUs (AMD EPYC).", "r²SCAN+rVV10 single point, 50 runs: from 11 s (84 atoms, 3 k-points) to 2.2 min (140 atoms, 2×2×2 k-mesh) on 16 vCPUs, summing to 28 min.", "r²SCAN DFPT permittivity and Born charges with their ground state (28 atoms, 81 k-points, further k-points of its own for the field's response): 34 s on 16 vCPUs (Intel Xeon).", "phono3py and FourPhonon, phonon Boltzmann transport with three-phonon scattering and randomly sampled four-phonon processes, after a fit of force constants to given forces (28 atoms, 243 three-phonon q-points): 3.6 min on 16 vCPUs (Intel Xeon).", "Together these used 8.5 vCPU-hours."]}}